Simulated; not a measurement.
{"formula": "SrLaAgSe3", "space_group": "Pnma", "property": "refractive index and optical absorption", "method": {"name": "r²SCAN+rVV10 by independent particles, moved to HSE06's gap, without excitons, local fields, phonons or spin–orbit coupling", "program": "dft", "known_error": "In our tests on 54 crystals with direct gaps over 1.2 eV, it missed the refractive index measured below the gap by 3% on average, while Abbe numbers were about a quarter too high, and absorption near the edge was often only half the measured."}, "notes": ["r²SCAN+rVV10 misplaces the f levels of La, so the transitions from or to them are unreliable.", "The onsets share the error of HSE06's gap. In our tests on 80 compounds of Cu or Ag, HSE06 missed the measured gap by 0.35 eV on average, and was usually too narrow.", "The remaining notes are on the crystal's structure and ground state.", "r²SCAN+rVV10 puts Cu's and Ag's filled d levels too high, so such a compound's gap is typically 0.6 to 1.1 eV too narrow, and can close."], "caution": "Some of these results are doubtful; see the notes after them.", "values": {"refractive_index_at_long_wavelengths": 2.55, "electronic_permittivity": 6.51, "refractive_index_at_589_nm": 2.77, "refractive_index_at_589_nm_by_polarisation": {"along a": 2.75, "along b": 2.79, "along c": 2.77}, "birefringence_at_long_wavelengths": 0.034, "birefringence_at_589_nm": 0.042, "abbe_number": null, "onset_of_direct_absorption_at_1_per_μm_eV": 2.7, "onset_above_band_gap_eV": 0.38, "onset_of_direct_absorption_at_10_per_μm_eV": 3.34, "direct_absorption_at_589_nm_per_μm": 0, "efficiency_of_an_ideal_solar_cell_0.5_μm_thick_by_direct_absorption_percent": 8.0}, "structure": {"cell": {"a": 11.133, "b": 4.275, "c": 13.763}, "sites": [["Ag", "4c", 0.2341, 0.25, 0.2263], ["Sr", "4c", 0.2829, 0.25, 0.5032], ["La", "4c", 0.0176, 0.25, 0.7378], ["Se", "4c", 0.0442, 0.25, 0.1124], ["Se", "4c", 0.2614, 0.25, 0.8412], ["Se", "4c", 0.4078, 0.25, 0.0984]], "relaxed_in": "r²SCAN+rVV10", "starting_structure": "a calculated one from the Open Quantum Materials Database"}, "ground_state": {"method": "r²SCAN+rVV10", "program": "dft", "energy_above_hull_meV_per_atom": 16, "magnetic_order": "none"}, "notes_on_the_results": {"notes": ["Every transition is moved up by 0.38 eV, which makes the least direct gap 2.32 eV, as in HSE06. That is also its band gap.", "The transition across r²SCAN+rVV10's least direct gap, at Γ, is forbidden or nearly so: its Kane energy 2|p|²/m is under 0.01 eV. The first transition at that point whose mean Kane energy is 1 eV or more lies 0.64 eV higher.", "Direct absorption that is under 1 per μm, but can still matter in a thick piece, begins at the least direct gap of 2.32 eV.", "Some polarisation reaches 1 per μm at 2.68 eV, and at 2.96 eV all of them do, a spread of 0.27 eV. By axis, it is first reached at 2.96 eV along a, 2.76 eV along b and 2.69 eV along c.", "Up to 9 eV, the mean ε₂, smoothed by 0.1 eV, has peaks of 9.6 at 3.9 eV and 7.9 at 5.4 eV.", "The mean index rises by 0.2248 from 656 to 486 nm, for an Abbe number of 7.9, which doesn't count, since the crystal absorbs at or near those wavelengths.", "Sunlight (AM1.5G) offers 8.6 mA/cm² above the band gap of 2.32 eV, of which a film 500 nm thick on a mirror, with no reflection at its front, absorbs 4.3. With only the radiative loss of a perfect absorber with that gap, a film's efficiency would be 8.0%.", "Spin–orbit coupling, which is left out, narrows the band gap by 0.09 eV, and may move the onsets by as much."]}, "run_times": {"this_property": ["HSE06 single point with band energies (24 atoms, 12 k-points, bands at 3 k-points): 46 s on 32 vCPUs (AMD EPYC).", "r²SCAN+rVV10 single point with independent-particle optics (24 atoms, 32 k-points, 361 bands, k·p interpolation between the k-points): 3.9 min on 4 vCPUs (AMD EPYC).", "r²SCAN+rVV10 single point with independent-particle optics (24 atoms, 32 k-points, 1 k-point for the optics, 112 empty bands): 41 s on 16 vCPUs (AMD EPYC).", "Together these used 51 vCPU-minutes."]}}